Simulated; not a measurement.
{"formula": "TaGeAs", "space_group": "P4/nmm", "property": "orbital make-up of the electronic states", "method": {"name": "r²SCAN, with Löwdin's projections of the states", "program": "our DFT code", "known_error": "In our tests on 61 crystals, our DFT code and VASP agreed within 0.05 eV on a centre and 1 point on a share nine times in ten, but another choice of orbitals often changes a share by 10 to 60% of itself, and typically moves a centre by 0.1 eV, or by 0.3 for an early metal's d and 0.7 for a metal's p."}, "notes": ["Our DFT code projects the states on free atoms' orbitals, made orthogonal by Löwdin's method, and our own script averages over energy, so counts and shares are approximate.", "A shell's centre is the mean energy of the middle 80% of its filled states, over all its element's atoms, and its marks are the means around their 10% and 90% points. Its count includes its share of the bonds, so a formally empty shell has one too.", "Energies are from the Fermi level, and states are counted down to −17 eV. A shell may have gaps between its marks, so its centre is a mean and needn't be a level. Weight in a distant band can pull a mark far out, and the centre too.", "Densities of states are of both spins, and are converged to about 5%, except beside narrow peaks and in dips. Those at the Fermi level are averaged over about 0.1 eV, so beside a steep edge they take in its tail.", "The rest of the states lies in shells that aren't named, such as most elements' outer s, or in no orbital, as between the atoms. Most metals' empty p shells aren't projected on, so their neighbours' counts and shares take in part of that weight.", "These states are calculated without spin–orbit coupling, which would split Ta 5d."], "values": {"filled_shells": {"Ta 5d": {"electrons_per_atom": 4.1, "centre_eV": -3.27, "lower_mark_eV": -8.4, "upper_mark_eV": -1.0}, "Ge 4s": {"electrons_per_atom": 1.3, "centre_eV": -9.83, "lower_mark_eV": -13.3, "upper_mark_eV": -4.5}, "Ge 4p": {"electrons_per_atom": 2.8, "centre_eV": null, "lower_mark_eV": null, "upper_mark_eV": -1.9}, "As 4s": {"electrons_per_atom": 1.6, "centre_eV": -11.63, "lower_mark_eV": -13.4, "upper_mark_eV": -7.6}, "As 4p": {"electrons_per_atom": 3.5, "centre_eV": -3.91, "lower_mark_eV": -7.0, "upper_mark_eV": -1.7}}, "states_at_the_fermi_level_per_eV_per_atom": 0.26, "mean_states_per_eV_per_atom_in_ranges_from_the_fermi_level": {"−1.5 to 0 eV": 0.25, "−0.3 to 0 eV": 0.26, "0 to 0.3 eV": 0.26, "0 to 1.5 eV": 0.32}, "shares_at_the_fermi_level_percent": {"Ta 5d": 62, "As 4p": 19, "Ge 4p": 11, "Ge 4s": 2, "As 4s": 1, "the rest": 4}, "states_at_the_fermi_level_per_eV_per_atom_of_its_element": {"Ta 5d": 0.48, "Ge 4s": 0.015, "Ge 4p": 0.09, "As 4s": 0.011, "As 4p": 0.15}}, "structure": {"origin_choice": 2, "cell": {"a": 3.588, "c": 7.89}, "sites": [["Ta", "2c", 0.25, 0.25, 0.2622], ["Ge", "2a", 0.75, 0.25, 0], ["As", "2c", 0.25, 0.25, 0.6102]], "relaxed_in": "r²SCAN", "starting_structure": "a calculated one, made by putting other elements into a structure from the Materials Project or the Crystallography Open Database and relaxing it with the learned potential PET-OMat"}, "ground_state": {"method": "r²SCAN", "program": "our DFT code", "energy_above_hull_meV_per_atom": 33, "magnetic_order": "none"}, "notes_on_the_results": {"notes": ["Part of Ge 4p lies far down, among the s bands, which pull its lower mark down to −10.7 eV, and can pull its centre too, which comes out at −4.81 eV, so neither is given as a value.", "Within 1.5 eV of the Fermi level the density of states, per eV and atom and averaged over about 0.1 eV, is highest (0.80) at the upper end of that range. Within 1.5 eV of the Fermi level it is lowest (0.18) at +0.40 eV."]}, "run_times": {"this_property": ["Our DFT code, r²SCAN single point with density of states (6 atoms, 500 k-points, 2,916-point k-mesh for the density of states): 34 s on 4 vCPUs (AMD EPYC)."]}}